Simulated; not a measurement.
{"material": "amorphous SiO₂/largely crystalline HfO₂ with an oxide layer of 50% Ba and 50% Pa", "family": "dipole layers between amorphous silica and largely crystalline hafnia", "design": {"dopant": "Ba", "codopant": "Pa", "share": 50}, "added_cations_1e14_per_cm2": {"Ba": 3.63, "Pa": 3.63}, "method": "Learned potentials made this structure. NEP89 quenched the two films, and PET-MAD relaxed them, and then, with every mass set to 25 u, melted the middle of the stack at 5000 K, held it at 3200 K for 4.5 ps, cooled it to 1400 K in 9 ps and then to 100 K, and relaxed it. r²SCAN at 500 eV (PAW, Γ point, dipole correction) then relaxed it for up to 12 steps, towards 0.12 eV/Å. Atoms tagged 0 stayed where the potentials put them, and those tagged 2 moved as one body. The undoped stacks' and crystalline oxides' values were calculated beforehand in the DFT code, with the same PAW files. A threshold shift is the vacuum step of a blank, which is the same stack with a layer of HfO₂, less this stack's.", "check_against_measurements": "This method missed its check: for six elements, differences between mean shifts were 0.32 V off, where 0.25 was allowed and predicting no change gives 0.44. That supports a large change's direction, and not its size. The other quantities are unchecked. No measured shift was compared for Ba. No measured shift was compared for Pa.", "limits": "There is no silicon channel, gate metal or fixed charge, and the layer was put at the interface by hand. The potentials have no explicit long-range electrostatics. PET-MAD's energies favour large dipoles more than r²SCAN's do, so it probably exaggerates differences between layers. The slab's free faces can set its gap. The melt's height is fixed by an assumed volume for each oxide, which the added thickness mostly repeats.", "note": "This is one small glass. Its step scatters from glass to glass by 0.6 to 1.2 V, depending on the layer, so only the mean of many is a prediction. A state's shares are as the DFT code divides it among the atoms, and another division would give other shares.", "zero_of_the_shifts": "The blank only adds HfO₂ to HfO₂, which should shift nothing, yet its vacuum step lies 0.26 ± 0.05 V from that of the stack with no layer, for an unknown cause. So the zero of these shifts is unsure by about that much, and those from the blank were mostly more negative than the measured ones.", "threshold_shift_of_all_cells_V": {"mean": -0.665, "standard_error": 0.073, "cells": 128, "mean_from_the_stack_with_no_layer": -0.401}, "r2SCAN": {"vacuum_step_hafnia_less_silica_eV": -0.673, "slab_gap_eV": 3.21, "highest_filled_state_shares": {"O": 0.95, "Si": 0.01, "Hf": 0.03, "Pa": 0.0, "Ba": 0.01}, "lowest_empty_state_shares": {"O": 0.13, "Si": 0.01, "Hf": 0.01, "Pa": 0.85, "Ba": 0.01}, "threshold_shift_V": -1.188, "largest_force_left_eV_per_angstrom": 0.107, "dopants": {"Ba": {"effective_coordination_number": 6.18, "oxygen_bond_angstrom": 2.779, "share_of_its_oxygens_on_Si": 0.62, "share_of_its_oxygens_on_Hf": 0.46}, "Pa": {"effective_coordination_number": 5.13, "oxygen_bond_angstrom": 2.17, "share_of_its_oxygens_on_Si": 0.26, "share_of_its_oxygens_on_Hf": 0.65}}, "Si_O_Si_bridges": 42, "oxygens_on_one_Si": 12, "O_O_bonds": 0}, "structure_from_the_learned_potentials": {"cell_angstrom": [10.5, 10.5, 30.0], "elements": "O O O O Si O Si O O O O O Si O O Si Si Si O Si Si O O O Si O Si O O Si O O O Si O O O O O Si Si O O Si O O O O O Si Si O O O O O O Si Si O Si O O O Si Si O O Si O O Si O Hf Hf O O O O O O O O O O O O Hf O O Hf Hf O O O Hf Hf O O Hf O Hf Hf O Hf Hf Hf Hf O O Hf O Hf O O O O O O O O O O Hf O O O O Hf Hf Hf Hf O O O O Hf O Hf O O Hf O O Pa Ba O O O Pa O O O Ba Ba Pa O O O O O Ba O Pa O O", "tags": "0100111100100001010001101111000100100000111011001000101111110001101011012121122222111221122212221112111211211122221211112111212221121222222121111111111111111111111111", "positions_angstrom": [[7.958, 3.794, 7.778], [6.108, 8.523, 10.184], [5.118, 6.359, 5.478], [9.864, 5.05, 6.227], [2.864, 9.716, 9.666], [0.838, 2.935, 9.971], [4.609, 3.352, 10.361], [6.055, 10.331, 12.08], [9.252, 0.925, 7.929], [0.346, 1.408, 5.796], [6.673, 5.542, 12.113], [6.62, 9.999, 7.792], [1.799, 3.466, 8.74], [5.679, 4.941, 7.567], [5.818, 0.955, 5.619], [1.488, 7.86, 11.634], [1.825, 1.175, 6.474], [6.004, 8.722, 11.804], [1.164, 7.209, 6.685], [4.845, 2.131, 6.17], [5.746, 4.946, 5.934], [6.099, 3.77, 9.806], [7.432, 1.975, 12.242], [1.703, 10.051, 6.479], [0.925, 1.403, 10.68], [4.637, 5.773, 13.804], [7.971, 6.535, 12.04], [9.176, 6.189, 12.992], [5.318, 7.782, 7.807], [0.31, 5.913, 7.259], [3.46, 8.271, 6.133], [5.056, 1.836, 10.893], [8.858, 8.914, 8.958], [5.643, 9.071, 8.741], [2.692, 8.755, 10.946], [2.117, 8.838, 8.558], [7.311, 4.863, 5.469], [4.976, 3.59, 5.418], [1.847, 2.175, 7.762], [2.095, 8.552, 6.96], [9.46, 7.499, 9.584], [1.309, 8.605, 13.083], [7.509, 0.648, 9.989], [9.296, 1.217, 6.3], [7.376, 8.066, 12.407], [3.34, 3.55, 9.358], [4.357, 10.012, 9.059], [9.771, 6.56, 8.284], [8.384, 6.669, 10.452], [6.4, 3.652, 8.251], [5.002, 7.804, 6.207], [8.697, 2.614, 5.724], [0.227, 7.791, 10.593], [8.28, 0.032, 5.75], [10.093, 0.473, 10.324], [9.974, 1.238, 14.976], [4.302, 4.356, 11.583], [8.904, 0.074, 9.274], [6.532, 1.118, 11.207], [2.087, 6.434, 12.166], [6.719, 10.214, 6.154], [3.318, 1.574, 5.896], [5.481, 2.404, 7.68], [1.161, 1.605, 12.228], [0.984, 1.475, 15.508], [8.514, 4.124, 6.281], [2.202, 0.642, 9.982], [6.064, 8.851, 5.53], [7.068, 2.643, 13.696], [1.792, 2.721, 14.903], [1.253, 4.799, 7.991], [5.353, 4.857, 12.729], [6.228, 2.543, 22.759], [0.944, 8.114, 18.991], [7.693, 2.541, 24.151], [5.447, 2.607, 18.937], [2.657, 4.383, 20.022], [0.975, 6.044, 22.762], [0.975, 9.548, 22.758], [0.978, 2.547, 22.768], [8.951, 9.557, 22.561], [3.739, 7.797, 24.518], [8.545, 7.165, 15.672], [9.195, 1.086, 18.894], [8.196, 2.935, 16.724], [6.545, 4.289, 24.581], [3.702, 9.558, 22.562], [9.033, 1.159, 16.912], [4.101, 1.402, 16.591], [3.737, 4.295, 24.528], [5.115, 7.792, 23.052], [7.697, 6.04, 24.15], [3.965, 8.681, 15.293], [1.3, 7.796, 24.571], [8.953, 2.544, 22.569], [5.109, 0.794, 23.051], [3.722, 6.036, 20.456], [4.619, 0.738, 20.868], [7.898, 3.805, 19.558], [10.359, 0.797, 23.053], [1.82, 9.965, 19.548], [5.879, 2.26, 16.695], [3.497, 9.358, 20.491], [6.55, 7.792, 24.577], [3.982, 7.614, 17.08], [9.014, 9.84, 20.335], [7.698, 9.545, 24.147], [6.114, 0.447, 19.386], [2.365, 7.539, 20.307], [10.302, 4.792, 15.79], [2.447, 6.044, 24.147], [6.224, 9.543, 22.762], [2.446, 2.545, 24.156], [8.985, 4.296, 24.525], [7.936, 5.883, 17.902], [1.293, 0.794, 24.58], [0.693, 1.58, 17.155], [2.77, 1.898, 18.89], [7.239, 9.233, 19.411], [4.794, 7.838, 20.962], [8.984, 0.793, 24.526], [5.961, 7.828, 16.802], [5.108, 4.412, 20.811], [6.237, 4.752, 18.87], [6.542, 0.794, 24.577], [7.124, 6.213, 20.197], [3.735, 0.797, 24.524], [1.297, 4.298, 24.582], [10.362, 7.797, 23.049], [8.989, 2.383, 20.458], [2.633, 0.334, 17.634], [10.361, 4.293, 23.057], [8.503, 9.85, 16.177], [8.952, 6.046, 22.565], [8.989, 7.798, 24.518], [3.705, 6.042, 22.565], [2.446, 9.548, 24.146], [3.702, 2.549, 22.57], [5.109, 4.29, 23.056], [10.032, 7.99, 20.819], [6.226, 6.04, 22.766], [3.815, 2.743, 20.294], [3.008, 6.334, 15.933], [5.991, 4.286, 16.884], [9.066, 5.869, 20.065], [0.323, 4.022, 13.079], [7.505, 0.934, 20.776], [6.578, 1.629, 14.855], [10.119, 4.135, 20.9], [3.227, 7.346, 13.948], [4.385, 9.79, 18.669], [8.25, 3.666, 14.026], [2.238, 8.57, 17.495], [1.862, 4.212, 17.337], [3.598, 0.991, 13.769], [7.837, 8.242, 17.375], [1.931, 0.145, 15.582], [6.865, 0.772, 17.57], [0.25, 6.199, 18.766], [5.663, 3.456, 13.488], [4.713, 8.215, 12.574], [9.433, 9.24, 13.896], [4.518, 6.137, 18.579], [8.362, 4.974, 15.87], [9.683, 8.963, 18.499], [10.239, 0.805, 21.043]]}, "structure_after_r2SCAN": {"cell_angstrom": [10.5, 10.5, 30.0], "elements": "O O O O Si O Si O O O O O Si O O Si Si Si O Si Si O O O Si O Si O O Si O O O Si O O O O O Si Si O O Si O O O O O Si Si O O O O O O Si Si O Si O O O Si Si O O Si O O Si O Hf Hf O O O O O O O O O O O O Hf O O Hf Hf O O O Hf Hf O O Hf O Hf Hf O Hf Hf Hf Hf O O Hf O Hf O O O O O O O O O O Hf O O O O Hf Hf Hf Hf O O O O Hf O Hf O O Hf O O Pa Ba O O O Pa O O O Ba Ba Pa O O O O O Ba O Pa O O", "tags": "0100111100100001010001101111000100100000111011001000101111110001101011012121122222111221122212221112111211211122221211112111212221121222222121111111111111111111111111", "positions_angstrom": [[7.958, 3.794, 7.778], [6.189, 8.565, 10.157], [5.118, 6.359, 5.478], [9.864, 5.05, 6.227], [2.861, 9.73, 9.669], [0.841, 2.928, 9.965], [4.622, 3.392, 10.362], [6.071, 10.396, 12.063], [9.252, 0.925, 7.929], [0.346, 1.408, 5.796], [6.633, 5.789, 12.11], [6.62, 9.999, 7.792], [1.799, 3.466, 8.74], [5.679, 4.941, 7.567], [5.818, 0.955, 5.619], [1.493, 7.914, 11.629], [1.825, 1.175, 6.474], [6.09, 8.789, 11.77], [1.164, 7.209, 6.685], [4.845, 2.131, 6.17], [5.746, 4.946, 5.934], [6.116, 3.796, 9.803], [7.501, 2.035, 12.198], [1.703, 10.051, 6.479], [0.873, 1.388, 10.672], [4.512, 5.819, 13.76], [8.0, 6.69, 12.082], [9.107, 6.323, 13.143], [5.318, 7.782, 7.807], [0.31, 5.913, 7.259], [3.46, 8.271, 6.133], [5.078, 1.89, 10.908], [8.858, 8.914, 8.958], [5.643, 9.071, 8.741], [2.73, 8.766, 10.943], [2.117, 8.838, 8.558], [7.311, 4.863, 5.469], [4.976, 3.59, 5.418], [1.847, 2.175, 7.762], [2.095, 8.552, 6.96], [9.488, 7.517, 9.582], [1.318, 8.694, 13.053], [7.5, 0.677, 9.964], [9.296, 1.217, 6.3], [7.509, 8.254, 12.366], [3.338, 3.566, 9.368], [4.357, 10.012, 9.059], [9.771, 6.56, 8.284], [8.474, 6.68, 10.514], [6.4, 3.652, 8.251], [5.002, 7.804, 6.207], [8.697, 2.614, 5.724], [0.268, 7.838, 10.553], [8.28, 0.032, 5.75], [10.071, 0.434, 10.294], [10.446, 1.784, 14.95], [4.337, 4.421, 11.56], [8.878, 0.066, 9.256], [6.558, 1.182, 11.192], [2.094, 6.504, 12.171], [6.719, 10.214, 6.154], [3.318, 1.574, 5.896], [5.481, 2.404, 7.68], [0.926, 1.551, 12.232], [1.467, 2.034, 15.462], [8.514, 4.124, 6.281], [2.175, 0.646, 9.991], [6.064, 8.851, 5.53], [7.32, 2.9, 13.593], [2.299, 3.102, 14.62], [1.253, 4.799, 7.991], [5.355, 4.999, 12.698], [6.771, 3.395, 22.651], [1.45, 8.856, 18.943], [8.236, 3.392, 24.044], [5.942, 3.523, 18.74], [3.168, 5.213, 20.011], [1.518, 6.895, 22.654], [1.518, 10.4, 22.651], [1.521, 3.398, 22.661], [9.494, 10.408, 22.453], [4.282, 8.649, 24.41], [8.934, 7.859, 15.507], [9.693, 1.964, 18.786], [8.585, 3.609, 16.509], [7.088, 5.141, 24.473], [4.245, 10.409, 22.454], [9.442, 1.856, 16.815], [4.587, 2.099, 16.541], [4.28, 5.147, 24.421], [5.658, 8.643, 22.944], [8.241, 6.892, 24.043], [4.274, 9.002, 14.989], [1.843, 8.648, 24.463], [9.496, 3.396, 22.462], [5.652, 1.645, 22.943], [4.266, 6.851, 20.357], [5.162, 1.607, 20.788], [8.343, 4.732, 19.628], [10.902, 1.648, 22.946], [2.299, 10.752, 19.458], [6.344, 3.017, 16.598], [3.995, 10.16, 20.422], [7.094, 8.643, 24.469], [4.444, 8.183, 16.876], [9.562, 10.664, 20.205], [8.241, 10.397, 24.04], [6.637, 1.186, 19.308], [2.867, 8.34, 20.298], [10.651, 5.317, 15.498], [2.99, 6.895, 24.04], [6.768, 10.394, 22.654], [2.989, 3.396, 24.048], [9.528, 5.147, 24.417], [8.493, 6.422, 17.589], [1.836, 1.645, 24.472], [1.162, 2.396, 17.054], [3.261, 2.765, 18.834], [7.809, 10.064, 19.284], [5.331, 8.68, 20.83], [9.528, 1.645, 24.418], [6.41, 8.665, 16.841], [5.652, 5.276, 20.714], [6.772, 5.598, 18.576], [7.085, 1.645, 24.469], [7.672, 7.276, 19.691], [4.278, 1.648, 24.417], [1.84, 5.149, 24.475], [10.906, 8.648, 22.941], [9.454, 3.192, 20.37], [3.132, 1.137, 17.686], [10.904, 5.145, 22.949], [8.887, 10.494, 16.159], [9.495, 6.898, 22.457], [9.532, 8.649, 24.41], [4.248, 6.893, 22.457], [2.989, 10.4, 24.038], [4.245, 3.4, 22.462], [5.653, 5.142, 22.948], [10.547, 8.78, 20.717], [6.769, 6.891, 22.658], [4.384, 3.601, 20.198], [3.324, 6.82, 15.92], [6.475, 5.076, 16.578], [9.527, 6.642, 20.06], [0.6, 4.13, 12.944], [8.022, 1.761, 20.687], [6.938, 1.972, 14.854], [10.637, 4.982, 20.777], [3.308, 7.542, 13.889], [4.866, 10.7, 18.652], [8.514, 3.908, 13.806], [2.883, 9.168, 17.534], [2.089, 4.909, 17.418], [4.236, 1.197, 14.048], [8.391, 8.827, 17.288], [2.366, 0.687, 15.736], [7.35, 1.591, 17.526], [0.64, 7.026, 18.641], [5.866, 3.655, 13.441], [4.82, 8.146, 12.457], [9.706, 10.071, 13.69], [5.006, 6.817, 18.432], [8.734, 5.624, 15.487], [10.241, 9.79, 18.39], [10.752, 1.659, 20.93]]}, "run_times": ["melt and quench of 2 cells with the learned potential PET-MAD, 64 runs (166 atoms): 2,533 to 7,048 s each on 4 vCPUs (AMD EPYC, Intel Xeon).", "r²SCAN relaxation, 128 runs (166 atoms): 292 to 1,799 s each on 16 vCPUs (AMD EPYC, Intel Xeon).", "HSE06 single point, 4 runs (166 atoms): 450 to 884 s each on 16 vCPUs (AMD EPYC, Intel Xeon)."]}